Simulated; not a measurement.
{"material": "amorphous SiO₂/largely crystalline HfO₂ with an oxide layer of 75% Ga and 25% Sm", "family": "dipole layers between amorphous silica and largely crystalline hafnia", "design": {"dopant": "Ga", "codopant": "Sm", "share": 25}, "added_cations_1e14_per_cm2": {"Ga": 5.44, "Sm": 1.81}, "method": "Learned potentials made this structure. NEP89 quenched the two films, and PET-MAD relaxed them, and then, with every mass set to 25 u, melted the middle of the stack at 5000 K, held it at 3200 K for 4.5 ps, cooled it to 1400 K in 9 ps and then to 100 K, and relaxed it. r²SCAN in our DFT code at 500 eV (PAW, Γ point, dipole correction) then relaxed it for up to 12 steps, towards 0.12 eV/Å. Atoms tagged 0 stayed where the potentials put them, and those tagged 2 moved as one body. The undoped stacks' and crystalline oxides' values were calculated beforehand in our DFT code, with the same PAW files. A threshold shift is the vacuum step of a blank, which is the same stack with a layer of HfO₂, less this stack's. The learned potential is poor for open 4f shells, so it melted Y in place of Sm, and only the DFT relaxation tells the two apart. There Sm is trivalent, with its 4f electrons held in the core, so their levels are left out of the gap.", "check_against_measurements": "This method missed its check: for six elements, differences between mean shifts were 0.32 V off, where 0.25 was allowed and predicting no change gives 0.44. That supports a large change's direction, and not its size. The other quantities are unchecked. No measured shift was compared for Ga. No measured shift was compared for Sm.", "limits": "There is no silicon channel, gate metal or fixed charge, and the layer was put at the interface by hand. The potentials have no explicit long-range electrostatics. PET-MAD's energies favour large dipoles more than r²SCAN's do, so it probably exaggerates differences between layers. The slab's free faces can set its gap. The melt's height is fixed by an assumed volume for each oxide, which the added thickness mostly repeats.", "note": "This is one small glass. Its step scatters from glass to glass by 0.6 to 1.2 V, depending on the layer, so only the mean of many is a prediction. A state's shares are as our DFT code divides it among the atoms, and another division would give other shares.", "caution": "Some of these results are doubtful; see the notes after them.", "zero_of_the_shifts": "The blank only adds HfO₂ to HfO₂, which should shift nothing, yet its vacuum step lies 0.26 ± 0.05 V from that of the stack with no layer, for an unknown cause. So the zero of these shifts is unsure by about that much, and those from the blank were mostly more negative than the measured ones. This layer's mean shift is negative from the blank and positive from the stack with no layer, so the calculation doesn't show which way it moves a threshold.", "threshold_shift_of_all_cells_V": {"mean": -0.118, "standard_error": 0.086, "cells": 127, "mean_from_the_stack_with_no_layer": 0.145}, "r2SCAN": {"vacuum_step_hafnia_less_silica_eV": -0.222, "slab_gap_eV": 3.757, "highest_filled_state_shares": {"O": 0.94, "Si": 0.0, "Hf": 0.05, "Ga": 0.01, "Sm": 0.0}, "lowest_empty_state_shares": {"O": 0.63, "Si": 0.1, "Hf": 0.06, "Ga": 0.1, "Sm": 0.1}, "threshold_shift_V": -0.575, "largest_force_left_eV_per_angstrom": 0.106, "dopants": {"Ga": {"effective_coordination_number": 4.17, "oxygen_bond_angstrom": 1.878, "share_of_its_oxygens_on_Si": 0.09, "share_of_its_oxygens_on_Hf": 0.82}, "Sm": {"effective_coordination_number": 4.18, "oxygen_bond_angstrom": 2.255, "share_of_its_oxygens_on_Si": 0.43, "share_of_its_oxygens_on_Hf": 0.29}}, "Si_O_Si_bridges": 46, "oxygens_on_one_Si": 4, "O_O_bonds": 0}, "structure_from_the_learned_potentials": {"cell_angstrom": [10.5, 10.5, 29.0], "elements": "O Si O O Si O O O Si O O O Si Si O O Si O O Si Si Si O O O O O O O Si Si O O Si O Si Si O Si O O O O O O O Si O O Si O Si O Si O Si O O O Si O O O Si O O Si Si O O O O O O Hf O O Hf O Hf O Hf O O Hf O O O O O O Hf O O Hf Hf O O Hf O Hf O O O O O O Hf Hf Hf O Hf O Hf Hf O Hf O O O O Hf O O O Hf Hf O O Hf O O O Hf O O Hf O O O Hf O O O Ga O O Sm O Ga Ga O O Ga O O O O Ga Ga O O Sm O", "tags": "11101001111001111000000001101101110011010000100011111010011010010000101122212222121121212211212111112211211111222112112211221221122212111222122111111111111111111111", "positions_angstrom": [[0.377, 8.523, 12.464], [9.667, 9.546, 12.076], [5.966, 6.141, 9.302], [5.727, 4.44, 7.444], [4.049, 8.449, 11.669], [9.86, 3.636, 6.045], [4.069, 10.345, 7.783], [7.522, 7.862, 10.523], [0.505, 1.735, 11.977], [6.807, 3.803, 9.838], [7.035, 6.66, 12.857], [3.89, 1.062, 5.441], [5.192, 7.603, 6.229], [5.846, 1.798, 12.933], [0.956, 4.721, 10.125], [3.241, 5.727, 9.233], [1.636, 6.003, 9.376], [2.062, 2.992, 5.794], [9.553, 6.292, 6.203], [6.739, 4.906, 8.602], [4.602, 10.347, 6.238], [10.162, 10.208, 6.671], [0.714, 2.523, 7.981], [4.682, 3.587, 5.357], [3.867, 2.398, 7.699], [8.35, 4.777, 14.27], [2.036, 1.509, 12.414], [0.279, 1.008, 5.873], [8.655, 1.956, 9.4], [8.502, 8.651, 9.497], [3.622, 2.554, 6.08], [1.369, 7.29, 10.347], [4.549, 1.774, 11.992], [7.078, 8.094, 12.072], [6.201, 0.14, 6.406], [4.479, 6.776, 9.072], [1.367, 7.322, 11.985], [0.571, 1.536, 10.38], [4.22, 1.172, 8.725], [3.181, 1.167, 9.931], [7.399, 4.626, 5.469], [4.439, 8.884, 5.531], [8.222, 4.952, 7.916], [5.248, 6.187, 5.434], [5.812, 1.406, 9.304], [1.017, 6.368, 7.91], [5.783, 4.693, 5.852], [9.318, 7.638, 8.538], [2.19, 4.982, 17.892], [0.09, 4.736, 11.539], [3.347, 9.881, 11.769], [3.264, 0.953, 11.539], [8.187, 9.148, 12.649], [8.778, 4.847, 6.369], [5.566, 8.649, 12.186], [7.301, 9.563, 6.908], [8.658, 9.953, 6.13], [0.087, 3.26, 12.292], [2.943, 7.505, 12.435], [10.303, 7.266, 7.294], [7.05, 2.051, 11.69], [10.142, 0.188, 8.225], [4.367, 7.405, 7.599], [7.115, 2.172, 9.979], [7.586, 9.566, 8.511], [0.325, 8.695, 6.64], [10.347, 1.604, 8.992], [0.586, 2.57, 6.365], [9.067, 5.059, 11.242], [6.732, 8.081, 6.506], [9.484, 9.519, 10.456], [4.247, 7.948, 10.145], [8.788, 9.433, 21.629], [5.288, 6.71, 21.828], [1.789, 8.184, 23.214], [0.513, 9.302, 15.75], [3.53, 1.788, 23.638], [0.035, 0.348, 22.108], [5.281, 4.18, 21.631], [0.035, 5.596, 22.115], [9.061, 2.559, 17.843], [5.29, 8.183, 23.218], [3.442, 5.229, 20.079], [3.547, 10.325, 16.083], [7.036, 0.346, 22.115], [0.759, 3.911, 15.694], [7.034, 1.786, 23.643], [7.077, 5.38, 19.949], [0.038, 9.479, 23.581], [1.786, 6.709, 21.826], [8.679, 7.923, 14.929], [7.289, 1.366, 17.914], [1.785, 1.46, 21.822], [5.603, 8.288, 17.496], [8.782, 2.932, 23.219], [1.759, 9.085, 19.645], [3.637, 2.57, 16.319], [3.616, 0.064, 19.878], [4.762, 6.823, 16.095], [8.598, 8.02, 17.73], [1.782, 2.932, 23.215], [7.041, 9.479, 23.591], [3.488, 7.988, 19.439], [8.606, 5.22, 17.848], [3.538, 7.04, 23.638], [2.926, 7.431, 16.792], [1.867, 10.131, 17.968], [5.372, 9.354, 19.345], [9.119, 9.238, 16.248], [7.117, 6.644, 18.201], [0.034, 1.785, 23.639], [3.536, 5.596, 22.113], [8.787, 6.71, 21.827], [3.325, 1.185, 17.921], [1.636, 3.882, 19.554], [8.785, 1.463, 21.826], [5.276, 4.104, 19.539], [7.436, 10.478, 16.21], [3.54, 9.482, 23.589], [0.039, 7.037, 23.642], [5.352, 0.434, 17.822], [8.904, 9.108, 19.522], [5.293, 9.43, 21.633], [5.286, 1.459, 21.829], [7.016, 8.061, 19.705], [8.789, 8.183, 23.216], [7.035, 5.595, 22.116], [6.623, 2.78, 16.529], [0.08, 5.196, 19.971], [3.535, 0.346, 22.112], [7.026, 4.228, 23.592], [1.792, 9.431, 21.628], [0.11, 8.054, 19.519], [5.282, 2.934, 23.217], [7.066, 0.11, 19.773], [1.541, 2.214, 18.187], [5.503, 9.985, 15.69], [8.776, 4.182, 21.634], [7.04, 7.036, 23.643], [1.782, 4.181, 21.632], [8.818, 4.034, 19.494], [0.028, 4.228, 23.588], [3.531, 4.231, 23.589], [5.832, 0.607, 13.992], [2.164, 9.118, 16.394], [6.914, 2.886, 19.329], [10.392, 2.766, 19.975], [7.405, 4.496, 12.355], [4.089, 4.939, 15.49], [7.75, 6.476, 14.633], [3.278, 6.38, 18.548], [9.159, 0.073, 18.045], [0.117, 0.053, 20.053], [5.194, 3.373, 15.568], [5.149, 8.251, 14.836], [0.817, 5.872, 12.482], [3.858, 2.794, 19.146], [5.096, 5.706, 18.12], [2.443, 4.069, 16.242], [10.44, 1.387, 18.702], [6.7, 6.176, 16.112], [5.873, 3.231, 13.727], [9.229, 3.973, 16.126], [10.033, 0.567, 12.566]]}, "structure_after_r2SCAN": {"cell_angstrom": [10.5, 10.5, 29.0], "elements": "O Si O O Si O O O Si O O O Si Si O O Si O O Si Si Si O O O O O O O Si Si O O Si O Si Si O Si O O O O O O O Si O O Si O Si O Si O Si O O O Si O O O Si O O Si Si O O O O O O Hf O O Hf O Hf O Hf O O Hf O O O O O O Hf O O Hf Hf O O Hf O Hf O O O O O O Hf Hf Hf O Hf O Hf Hf O Hf O O O O Hf O O O Hf Hf O O Hf O O O Hf O O Hf O O O Hf O O O Ga O O Sm O Ga Ga O O Ga O O O O Ga Ga O O Sm O", "tags": "11101001111001111000000001101101110011010000100011111010011010010000101122212222121121212211212111112211211111222112112211221221122212111222122111111111111111111111", "positions_angstrom": [[0.47, 8.534, 12.366], [9.75, 9.561, 12.051], [5.974, 6.143, 9.302], [5.727, 4.44, 7.444], [4.114, 8.42, 11.667], [9.86, 3.636, 6.045], [4.069, 10.345, 7.783], [7.55, 7.896, 10.545], [0.634, 1.718, 11.946], [6.827, 3.781, 9.802], [7.402, 6.711, 12.906], [3.89, 1.062, 5.441], [5.192, 7.603, 6.229], [6.213, 1.686, 12.901], [1.136, 4.648, 10.102], [3.284, 5.702, 9.19], [1.685, 5.974, 9.343], [2.062, 2.992, 5.794], [9.553, 6.292, 6.203], [6.739, 4.906, 8.602], [4.602, 10.347, 6.238], [10.162, 10.208, 6.671], [0.714, 2.523, 7.981], [4.682, 3.587, 5.357], [3.867, 2.398, 7.699], [8.974, 4.875, 14.046], [2.16, 1.53, 12.412], [0.279, 1.008, 5.873], [8.697, 1.988, 9.302], [8.52, 8.665, 9.5], [3.622, 2.554, 6.08], [1.428, 7.258, 10.309], [4.747, 1.651, 12.22], [7.182, 8.116, 12.123], [6.201, 0.14, 6.406], [4.479, 6.776, 9.072], [1.436, 7.304, 11.944], [0.622, 1.496, 10.353], [4.22, 1.172, 8.725], [3.327, 1.229, 10.032], [7.399, 4.626, 5.469], [4.439, 8.884, 5.531], [8.222, 4.952, 7.916], [5.248, 6.187, 5.434], [5.848, 1.403, 9.215], [1.017, 6.368, 7.91], [5.783, 4.693, 5.852], [9.318, 7.638, 8.538], [3.21, 5.061, 17.81], [0.225, 4.704, 11.472], [3.47, 9.873, 11.79], [3.441, 0.956, 11.634], [8.28, 9.196, 12.654], [8.778, 4.847, 6.369], [5.616, 8.494, 12.233], [7.301, 9.563, 6.908], [8.658, 9.953, 6.13], [0.192, 3.242, 12.249], [3.004, 7.474, 12.405], [10.303, 7.266, 7.294], [7.206, 1.923, 11.535], [10.142, 0.188, 8.225], [4.367, 7.405, 7.599], [7.157, 2.152, 9.885], [7.586, 9.566, 8.511], [0.325, 8.695, 6.64], [10.347, 1.604, 8.992], [0.586, 2.57, 6.365], [9.25, 5.043, 11.019], [6.732, 8.081, 6.506], [9.509, 9.551, 10.438], [4.275, 7.962, 10.127], [9.847, 9.512, 21.532], [6.348, 6.79, 21.732], [2.848, 8.264, 23.117], [1.502, 9.312, 15.644], [4.59, 1.868, 23.541], [1.094, 0.427, 22.011], [6.341, 4.26, 21.535], [1.094, 5.676, 22.018], [10.083, 2.658, 17.713], [6.35, 8.263, 23.122], [4.481, 5.306, 19.986], [4.543, 10.376, 16.046], [8.096, 0.426, 22.018], [1.732, 4.068, 15.53], [8.094, 1.865, 23.546], [8.115, 5.459, 19.857], [1.098, 9.559, 23.484], [2.846, 6.789, 21.729], [9.576, 8.021, 14.736], [8.326, 1.451, 17.797], [2.844, 1.54, 21.725], [6.624, 8.392, 17.437], [9.842, 3.012, 23.122], [2.788, 9.16, 19.558], [4.554, 2.643, 16.268], [4.651, 0.145, 19.777], [5.765, 6.858, 16.075], [9.614, 8.117, 17.612], [2.842, 3.011, 23.118], [8.101, 9.559, 23.494], [4.521, 8.072, 19.364], [9.648, 5.333, 17.778], [4.597, 7.12, 23.541], [3.941, 7.512, 16.73], [2.845, 10.214, 17.881], [6.426, 9.446, 19.271], [10.098, 9.288, 16.102], [8.162, 6.733, 18.134], [1.094, 1.865, 23.542], [4.596, 5.676, 22.016], [9.847, 6.79, 21.73], [4.337, 1.245, 17.855], [2.656, 3.963, 19.474], [9.844, 1.542, 21.729], [6.314, 4.184, 19.456], [8.442, 10.559, 16.065], [4.6, 9.562, 23.493], [1.099, 7.117, 23.546], [6.387, 0.525, 17.732], [9.951, 9.209, 19.414], [6.353, 9.51, 21.536], [6.346, 1.538, 21.732], [8.069, 8.154, 19.629], [9.849, 8.263, 23.119], [8.095, 5.675, 22.02], [7.624, 2.851, 16.385], [1.13, 5.276, 19.864], [4.595, 0.426, 22.015], [8.085, 4.308, 23.496], [2.852, 9.511, 21.532], [1.141, 8.139, 19.421], [6.342, 3.014, 23.121], [8.137, 0.203, 19.646], [2.578, 2.299, 18.116], [6.488, 9.997, 15.692], [9.836, 4.262, 21.538], [8.099, 7.116, 23.547], [2.842, 4.26, 21.535], [9.858, 4.116, 19.394], [1.087, 4.308, 23.492], [4.591, 4.311, 23.493], [6.507, 0.518, 13.915], [3.146, 9.185, 16.326], [7.947, 2.977, 19.186], [11.409, 2.838, 19.865], [7.628, 4.532, 12.318], [5.08, 5.014, 15.43], [8.542, 6.623, 14.462], [4.289, 6.463, 18.489], [10.21, 0.154, 17.894], [1.148, 0.142, 19.945], [6.101, 3.389, 15.555], [6.21, 8.262, 14.811], [0.895, 5.855, 12.439], [4.932, 2.862, 19.046], [6.117, 5.808, 18.046], [3.389, 4.159, 16.165], [11.469, 1.468, 18.578], [7.735, 6.256, 16.078], [6.371, 3.114, 13.68], [10.11, 4.125, 15.929], [10.17, 0.559, 12.571]]}, "notes_on_the_results": {"known_limit": "Where our DFT code holds a lanthanide's 4f shell in the core, it uses pslibrary's PAW files with an added f projector. That projector was set by agreement with VASP, so a repeat in VASP isn't wholly independent. "}, "run_times": ["melt and quench of 2 cells with the learned potential PET-MAD, 64 runs (164 atoms): 2,119 to 5,181 s each on 4 vCPUs (AMD EPYC, Intel Xeon).", "r²SCAN relaxation in our DFT code, 128 runs (164 atoms): 123 to 855 s each on 16 vCPUs (AMD EPYC, Intel Xeon).", "HSE06 single point in our DFT code, 4 runs (164 atoms): 440 to 937 s each on 16 vCPUs (AMD EPYC, Intel Xeon)."]}